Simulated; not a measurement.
{"formula": "CsNa2SbBr6", "space_group": "R3", "property": "refractive index and optical absorption", "method": {"name": "r²SCAN with spin–orbit coupling, by independent particles, with the shift that would give HSE06's gap without the coupling, and without excitons, local fields or phonons", "program": "dft", "known_error": "In our tests it missed 15 measured gaps of compounds of Tl, Pb or Bi by 0.4 eV on average, mostly too low, and eight refractive indices were 4% too high."}, "notes": ["Each transition is smeared by 0.1 eV, which limits how well an onset is placed.", "The onsets share the error of HSE06's gap. In our tests on 31 oxides and halides of Zn, Cd, Ga, In, Ge, Sn or Sb, HSE06's gap was nearly always narrower than the measured one, by 0.55 eV on average.", "The remaining notes are on the crystal's structure and ground state.", "The gap of a halide in r²SCAN+rVV10 is typically 25 to 35% too narrow, by our tests.", "With spin–orbit coupling a gap in r²SCAN+rVV10 is usually too narrow, so it needn't be nearer the real one than the gap without."], "values": {"refractive_index_at_long_wavelengths": 1.96, "electronic_permittivity": 3.83, "refractive_index_at_589_nm": 2.06, "refractive_index_at_589_nm_by_polarisation": {"across c": 2.06, "along c": 2.05}, "birefringence_at_long_wavelengths": 0.001, "birefringence_at_589_nm": 0.007, "abbe_number": 12, "onset_of_direct_absorption_at_1_per_μm_eV": 3.62, "onset_above_band_gap_eV": 0.01, "onset_of_direct_absorption_at_10_per_μm_eV": 3.62, "direct_absorption_at_589_nm_per_μm": 0, "efficiency_of_an_ideal_solar_cell_0.5_μm_thick_by_direct_absorption_percent": 0.8}, "structure": {"cell": {"a": 7.545, "c": 20.467}, "sites": [["Cs", "3a", 0, 0, 0], ["Na", "3a", 0, 0, 0.2107], ["Na", "3a", 0, 0, 0.7391], ["Sb", "3a", 0, 0, 0.5473], ["Br", "9b", 0.0025, 0.3305, 0.4735], ["Br", "9b", 0.1254, 0.7797, 0.3005]], "relaxed_in": "r²SCAN+rVV10", "starting_structure": "a calculated one from the Alexandria database"}, "ground_state": {"method": "r²SCAN+rVV10", "program": "dft", "energy_above_hull_meV_per_atom": 59, "magnetic_order": "none"}, "notes_on_the_results": {"notes": ["Every transition is moved up by 0.49 eV, which without the coupling would make the least direct gap 3.93 eV, as in HSE06. The coupling narrows r²SCAN's least direct gap by 0.32 eV, to 3.12 eV, which the shift makes 3.62 eV. It narrows r²SCAN's band gap by 0.32 eV, and the same change turns the 3.93 eV in HSE06 into 3.61 eV.", "Up to 11 eV, the mean ε₂, smoothed by 0.1 eV, has peaks of 3.8 at 3.8 eV, 4.7 at 4.4 eV, 5.0 at 5.3 eV and 3.8 at 9.5 eV.", "Without the coupling, by the same functional and shift, absorption would reach 1 per μm at 3.93 eV, which is at its band gap of 3.93 eV; the index at 589 nm would be 2.05; the Abbe number would be 12.7; a film's efficiency would be 0.1%."]}, "run_times": {"this_property": ["r²SCAN single point, 2 runs (10 atoms): 8 s (3×3×3 k-mesh) and 15 s (5×5×5 k-mesh) on 4 vCPUs (Intel Xeon).", "r²SCAN single point with band energies, 3 runs (10 atoms, 3×3×3 k-mesh): from 28 s (bands at 45 k-points) to 31 s (bands at 48 k-points) on 4 vCPUs (Intel Xeon), summing to 89 s.", "HSE06 single point with band energies (10 atoms, 16 k-points, bands at 4 k-points): 31 s on 16 vCPUs (Intel Xeon).", "r²SCAN+SOC single point with band energies (10 atoms, 3×3×3 k-mesh, with a search for the band edges over many further k-points): 8 s on 16 vCPUs (Intel Xeon).", "r²SCAN+SOC single point with independent-particle optics (10 atoms, 4×4×4 k-mesh, 12×12×12 k-mesh for the optics, 200 bands): 10 min on 16 vCPUs (Intel Xeon).", "r²SCAN single point with independent-particle optics (10 atoms, 4×4×4 k-mesh, 12×12×12 k-mesh for the optics, 100 bands): 36 s on 16 vCPUs (AMD EPYC).", "r²SCAN single point with independent-particle optics (10 atoms, 4×4×4 k-mesh, 100 bands, k·p interpolation between the k-points): 62 s on 4 vCPUs (Intel Xeon).", "Together these used 3.2 vCPU-hours."]}}